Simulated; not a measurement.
{"material": "amorphous SiO₂/largely crystalline HfO₂ with an oxide layer of 50% Gd and 50% Tm", "family": "dipole layers between amorphous silica and largely crystalline hafnia", "design": {"dopant": "Tm", "codopant": "Gd", "share": 50}, "added_cations_1e14_per_cm2": {"Gd": 3.63, "Tm": 3.63}, "method": "Learned potentials made this structure. NEP89 quenched the two films, and PET-MAD relaxed them, and then, with every mass set to 25 u, melted the middle of the stack at 5000 K, held it at 3200 K for 4.5 ps, cooled it to 1400 K in 9 ps and then to 100 K, and relaxed it. r²SCAN in VASP at 420 eV (PAW, Γ point, dipole correction) then relaxed it for up to 12 steps, towards 0.12 eV/Å. Atoms tagged 0 stayed where the potentials put them, and those tagged 2 moved as one body. A threshold shift is the vacuum step of a blank, which is the same stack with a layer of HfO₂, less this stack's. The learned potential is poor for open 4f shells, so it melted Y in place of Gd, and only the DFT relaxation tells the two apart. There Gd is trivalent, with its 4f electrons held in the core, so their levels are left out of the gap. The learned potential is poor for open 4f shells, so it melted Lu in place of Tm, and only the DFT relaxation tells the two apart. There Tm is trivalent, with its 4f electrons held in the core, so their levels are left out of the gap. Our DFT code has no PAW file of Eu, Gd or Yb with 4f in the core, so VASP calculated these cells. The undoped ones are our DFT code's.", "check_against_measurements": "This method missed its check: for six elements, differences between mean shifts were 0.32 V off, where 0.25 was allowed and predicting no change gives 0.44. That supports a large change's direction, and not its size. The other quantities are unchecked. Measured with Gd alone, in other stacks: about −0.35 V from a cap of unknown dose, though +0.11 V without the gate's silicon overlayer (Caraveo-Frescas et al., Applied Physics Letters, 2012). No measured shift was compared for Tm.", "limits": "There is no silicon channel, gate metal or fixed charge, and the layer was put at the interface by hand. The potentials have no explicit long-range electrostatics. PET-MAD's energies favour large dipoles more than r²SCAN's do, so it probably exaggerates differences between layers. The slab's free faces can set its gap. The melt's height is fixed by an assumed volume for each oxide, which the added thickness mostly repeats.", "note": "This is one small glass. Its step scatters from glass to glass by 0.6 to 1.2 V, depending on the layer, so only the mean of many is a prediction. A state's shares are of its weight inside VASP's PAW spheres, and another division would give other shares.", "caution": "Some of these results are doubtful; see the notes after them.", "zero_of_the_shifts": "The blank only adds HfO₂ to HfO₂, which should shift nothing, yet its vacuum step lies 0.26 ± 0.05 V from that of the stack with no layer, for an unknown cause. So the zero of these shifts is unsure by about that much, and those from the blank were mostly more negative than the measured ones.", "threshold_shift_of_all_cells_V": {"mean": -0.281, "standard_error": 0.082, "cells": 128, "mean_from_the_stack_with_no_layer": -0.016}, "r2SCAN": {"vacuum_step_hafnia_less_silica_eV": -1.425, "slab_gap_eV": 3.53, "highest_filled_state_shares": {"O": 0.76, "Si": 0.0, "Hf": 0.0, "Tm": 0.01, "Gd": 0.22}, "lowest_empty_state_shares": {"O": 0.15, "Si": 0.0, "Hf": 0.85, "Tm": 0.0, "Gd": 0.0}, "threshold_shift_V": -0.255, "largest_force_left_eV_per_angstrom": 0.417, "dopants": {"Gd": {"effective_coordination_number": 4.92, "oxygen_bond_angstrom": 2.245, "share_of_its_oxygens_on_Si": 0.59, "share_of_its_oxygens_on_Hf": 0.41}, "Tm": {"effective_coordination_number": 5.09, "oxygen_bond_angstrom": 2.202, "share_of_its_oxygens_on_Si": 0.47, "share_of_its_oxygens_on_Hf": 0.59}}, "Si_O_Si_bridges": 40, "oxygens_on_one_Si": 16, "O_O_bonds": 0}, "structure_from_the_learned_potentials": {"cell_angstrom": [10.5, 10.5, 29.0], "elements": "O O Si O O Si O Si Si O O O Si O O O O O O O O O O Si O O O O O Si Si O Si Si O O O O Si O O O O Si Si O Si Si Si O O Si Si O Si O O O Si O O O Si O Si O O Si O O O Si O O Hf O O O Hf O Hf O O O O O O Hf O O Hf O O O O O Hf O Hf O Hf O Hf O Hf Hf O Hf Hf Hf O Hf O O Hf O O Hf O Hf O Hf O O O O O O O O Hf Hf O Hf O O O O Hf O Hf O O O Tm O O Gd O O O O Gd Tm Tm Tm Gd O O O O O O Gd", "tags": "10111001000001111011110001100110010111100010001010000010110100100001101012122121121112211211112112221122221222212121212211221221111211122221121211111111111111111111", "positions_angstrom": [[6.954, 7.979, 11.38], [4.267, 9.809, 8.695], [7.042, 1.468, 12.664], [8.637, 5.898, 17.295], [9.258, 6.275, 14.644], [1.011, 0.326, 6.648], [6.202, 9.382, 6.774], [9.357, 9.936, 12.43], [4.406, 6.244, 7.116], [1.91, 1.123, 5.546], [3.037, 5.492, 7.507], [6.726, 3.792, 5.087], [10.164, 8.204, 6.535], [0.955, 6.19, 9.94], [7.848, 2.427, 11.601], [5.295, 3.218, 15.877], [6.86, 4.084, 9.848], [7.624, 4.59, 7.505], [2.341, 8.817, 10.161], [9.588, 8.64, 13.416], [2.478, 1.929, 14.286], [5.613, 0.857, 12.272], [8.337, 10.475, 7.765], [10.288, 6.881, 9.076], [7.386, 8.302, 8.813], [1.71, 3.875, 9.212], [8.986, 9.535, 10.867], [5.408, 3.419, 7.368], [9.9, 5.67, 8.07], [2.929, 8.366, 11.628], [8.825, 7.857, 14.627], [10.489, 1.35, 7.353], [3.357, 1.663, 6.073], [0.818, 4.616, 10.366], [8.288, 2.269, 6.433], [9.744, 4.042, 10.478], [1.527, 4.506, 11.839], [4.473, 7.889, 11.564], [8.092, 8.286, 10.324], [9.252, 4.658, 5.583], [2.946, 2.609, 7.354], [0.332, 9.541, 5.922], [7.24, 8.189, 14.504], [2.288, 4.052, 7.682], [7.985, 3.82, 6.115], [8.599, 2.178, 9.069], [8.337, 3.219, 10.284], [4.647, 9.438, 7.154], [2.751, 10.166, 9.294], [0.233, 6.815, 5.9], [1.908, 10.267, 7.872], [6.268, 4.406, 8.358], [8.918, 1.454, 7.671], [4.84, 5.424, 5.75], [3.033, 5.893, 15.621], [10.433, 8.205, 8.149], [2.598, 0.905, 10.281], [4.06, 5.152, 12.434], [7.622, 9.087, 7.428], [9.106, 7.04, 10.155], [4.16, 0.255, 6.301], [5.475, 5.844, 8.325], [8.954, 5.214, 15.815], [4.175, 7.852, 6.907], [10.364, 5.351, 6.538], [8.543, 8.26, 6.375], [1.026, 4.237, 6.681], [2.509, 5.589, 12.656], [6.872, 5.342, 12.516], [4.233, 2.712, 5.157], [0.084, 0.433, 12.462], [5.255, 3.833, 5.772], [8.564, 0.837, 16.336], [6.656, 0.786, 23.853], [6.975, 2.742, 19.807], [6.66, 4.285, 23.863], [1.405, 0.784, 23.854], [8.077, 7.507, 19.544], [2.701, 9.526, 23.485], [0.219, 9.619, 18.208], [6.632, 6.063, 19.799], [9.427, 2.534, 22.094], [5.488, 0.466, 20.174], [0.399, 2.47, 18.113], [2.855, 1.005, 19.765], [9.098, 7.786, 23.906], [6.705, 6.032, 21.901], [7.222, 2.397, 16.166], [5.604, 4.34, 20.335], [6.701, 9.535, 21.896], [1.606, 5.978, 19.836], [0.304, 0.787, 20.198], [2.876, 7.487, 19.668], [5.578, 7.833, 20.28], [6.706, 2.542, 21.899], [4.605, 5.898, 15.337], [9.663, 4.321, 18.387], [1.453, 6.03, 21.901], [2.703, 2.529, 23.487], [6.657, 7.787, 23.855], [6.863, 9.452, 19.769], [8.072, 4.536, 19.692], [7.953, 9.532, 23.48], [4.173, 9.528, 22.094], [0.039, 0.783, 22.38], [7.954, 2.532, 23.484], [8.225, 2.762, 18.001], [7.954, 6.032, 23.486], [2.702, 6.027, 23.489], [0.038, 7.782, 22.38], [3.847, 7.78, 23.911], [4.432, 0.663, 18.373], [3.851, 4.278, 23.913], [10.132, 4.146, 16.229], [5.288, 7.78, 22.384], [0.35, 7.871, 20.188], [4.176, 6.03, 22.101], [9.342, 0.757, 18.287], [1.405, 7.779, 23.856], [0.042, 4.283, 22.384], [0.233, 4.225, 20.225], [1.593, 9.599, 19.694], [9.098, 0.78, 23.905], [9.425, 9.534, 22.088], [5.339, 6.127, 18.223], [3.846, 0.774, 23.907], [1.456, 2.539, 21.9], [2.852, 7.108, 16.708], [2.672, 4.256, 19.337], [5.447, 2.519, 18.614], [4.086, 7.797, 18.131], [5.292, 4.282, 22.388], [6.817, 2.228, 14.092], [1.612, 2.519, 19.798], [5.616, 9.225, 18.042], [4.178, 2.532, 22.1], [1.452, 9.53, 21.897], [9.101, 4.281, 23.907], [5.287, 0.78, 22.381], [0.327, 6.087, 18.334], [9.538, 7.822, 18.167], [1.409, 4.282, 23.862], [8.19, 9.535, 18.202], [9.426, 6.032, 22.097], [4.4, 1.328, 15.139], [5.932, 0.926, 16.786], [3.226, 1.768, 17.04], [4.383, 4.153, 17.715], [2.109, 7.074, 12.148], [7.642, 4.341, 15.482], [5.219, 9.896, 14.902], [2.153, 5.661, 14.258], [5.72, 9.212, 12.92], [1.547, 2.801, 16.036], [6.991, 9.599, 16.209], [2.059, 0.939, 12.333], [5.704, 6.116, 11.106], [2.989, 9.613, 12.668], [7.948, 0.122, 12.983], [2.606, 4.527, 16.459], [8.021, 0.912, 19.82], [3.069, 9.581, 18.24], [9.155, 8.34, 16.17], [5.804, 4.619, 14.109]]}, "structure_after_r2SCAN": {"cell_angstrom": [10.5, 10.5, 29.0], "elements": "O O Si O O Si O Si Si O O O Si O O O O O O O O O O Si O O O O O Si Si O Si Si O O O O Si O O O O Si Si O Si Si Si O O Si Si O Si O O O Si O O O Si O Si O O Si O O O Si O O Hf O O O Hf O Hf O O O O O O Hf O O Hf O O O O O Hf O Hf O Hf O Hf O Hf Hf O Hf Hf Hf O Hf O O Hf O O Hf O Hf O Hf O O O O O O O O Hf Hf O Hf O O O O Hf O Hf O O O Tm O O Gd O O O O Gd Tm Tm Tm Gd O O O O O O Gd", "tags": "10111001000001111011110001100110010111100010001010000010110100100001101012122121121112211211112112221122221222212121212211221221111211122221121211111111111111111111", "positions_angstrom": [[6.926, 8.031, 11.335], [4.267, 9.809, 8.695], [6.987, 1.511, 12.565], [8.558, 5.978, 17.067], [9.218, 6.368, 14.418], [1.011, 0.326, 6.648], [6.202, 9.382, 6.774], [9.341, 10.054, 12.32], [4.406, 6.244, 7.116], [1.91, 1.123, 5.546], [3.037, 5.492, 7.507], [6.726, 3.792, 5.087], [10.164, 8.204, 6.535], [0.978, 6.198, 9.904], [7.858, 2.486, 11.589], [5.296, 3.336, 15.804], [6.859, 4.074, 9.827], [7.624, 4.59, 7.505], [2.244, 8.912, 10.133], [9.628, 8.76, 13.281], [2.529, 2.104, 14.077], [5.568, 0.918, 12.114], [8.337, 10.475, 7.765], [10.288, 6.881, 9.076], [7.386, 8.302, 8.813], [1.718, 3.877, 9.217], [8.968, 9.594, 10.78], [5.408, 3.419, 7.368], [9.9, 5.67, 8.07], [2.832, 8.45, 11.59], [8.825, 7.954, 14.45], [10.489, 1.35, 7.353], [3.357, 1.663, 6.073], [0.806, 4.63, 10.345], [8.288, 2.269, 6.433], [9.737, 4.071, 10.437], [1.464, 4.552, 11.837], [4.372, 7.97, 11.468], [8.097, 8.305, 10.309], [9.252, 4.658, 5.583], [2.946, 2.609, 7.354], [0.332, 9.541, 5.922], [7.245, 8.307, 14.319], [2.288, 4.052, 7.682], [7.985, 3.82, 6.115], [8.599, 2.178, 9.069], [8.332, 3.248, 10.258], [4.647, 9.438, 7.154], [2.759, 10.212, 9.265], [0.233, 6.815, 5.9], [1.908, 10.267, 7.872], [6.268, 4.406, 8.358], [8.918, 1.454, 7.671], [4.84, 5.424, 5.75], [2.954, 5.973, 15.553], [10.433, 8.205, 8.149], [2.681, 0.996, 10.192], [3.962, 5.291, 12.358], [7.622, 9.087, 7.428], [9.121, 7.062, 10.168], [4.16, 0.255, 6.301], [5.475, 5.844, 8.325], [8.907, 5.302, 15.583], [4.175, 7.852, 6.907], [10.364, 5.351, 6.538], [8.543, 8.26, 6.375], [1.026, 4.237, 6.681], [2.407, 5.69, 12.619], [6.797, 5.408, 12.355], [4.233, 2.712, 5.157], [0.027, 0.606, 12.327], [5.255, 3.833, 5.772], [8.547, 0.943, 16.138], [6.551, 0.881, 23.571], [6.924, 2.842, 19.571], [6.554, 4.38, 23.581], [1.3, 0.879, 23.571], [7.994, 7.635, 19.323], [2.596, 9.621, 23.202], [0.186, 9.72, 17.975], [6.617, 6.161, 19.546], [9.321, 2.628, 21.812], [5.382, 0.526, 19.945], [0.347, 2.564, 17.873], [2.753, 1.097, 19.507], [8.993, 7.88, 23.623], [6.599, 6.127, 21.619], [7.198, 2.498, 16.011], [5.525, 4.457, 20.051], [6.596, 9.63, 21.614], [1.534, 6.084, 19.576], [0.2, 0.898, 19.944], [2.77, 7.625, 19.55], [5.46, 7.92, 20.001], [6.6, 2.637, 21.617], [4.509, 5.99, 15.185], [9.606, 4.422, 18.142], [1.348, 6.125, 21.619], [2.598, 2.624, 23.205], [6.552, 7.882, 23.572], [6.805, 9.563, 19.525], [8.006, 4.642, 19.441], [7.847, 9.627, 23.198], [4.068, 9.623, 21.812], [-0.066, 0.878, 22.098], [7.848, 2.626, 23.202], [8.191, 2.846, 17.815], [7.848, 6.127, 23.204], [2.597, 6.122, 23.207], [-0.067, 7.877, 22.098], [3.741, 7.874, 23.629], [4.377, 0.746, 18.135], [3.746, 4.373, 23.631], [10.093, 4.248, 16.018], [5.182, 7.875, 22.101], [0.231, 7.973, 19.922], [4.07, 6.125, 21.818], [9.301, 0.853, 18.085], [1.3, 7.874, 23.574], [-0.063, 4.378, 22.102], [0.144, 4.325, 19.964], [1.542, 9.693, 19.446], [8.992, 0.875, 23.622], [9.319, 9.629, 21.806], [5.363, 6.253, 17.979], [3.74, 0.869, 23.625], [1.35, 2.634, 21.618], [2.821, 7.11, 16.724], [2.592, 4.358, 19.186], [5.377, 2.569, 18.454], [4.091, 7.889, 18.088], [5.187, 4.377, 22.105], [6.673, 2.234, 13.993], [1.536, 2.616, 19.552], [5.584, 9.326, 17.836], [4.073, 2.627, 21.818], [1.346, 9.626, 21.615], [8.996, 4.376, 23.625], [5.182, 0.875, 22.099], [0.254, 6.184, 18.091], [9.499, 7.927, 17.974], [1.303, 4.377, 23.58], [8.174, 9.638, 18.003], [9.32, 6.128, 21.815], [4.428, 1.437, 14.942], [5.93, 1.025, 16.624], [3.186, 1.814, 16.808], [4.341, 4.289, 17.641], [1.998, 7.168, 12.097], [7.632, 4.387, 15.229], [5.156, 9.967, 14.804], [2.031, 5.793, 14.211], [5.632, 9.268, 12.823], [1.506, 2.863, 15.82], [6.98, 9.7, 16.037], [2.037, 1.068, 12.209], [5.61, 6.209, 10.95], [2.903, 9.703, 12.616], [7.911, 0.185, 12.889], [2.556, 4.566, 16.325], [7.919, 1.003, 19.581], [3.05, 9.646, 18.062], [9.156, 8.419, 15.989], [5.693, 4.68, 13.95]]}, "notes_on_the_results": {"known_limit": "Where our DFT code holds a lanthanide's 4f shell in the core, it uses pslibrary's PAW files with an added f projector. That projector was set by agreement with VASP, so a repeat in VASP isn't wholly independent. "}, "run_times": ["melt and quench of 2 cells with the learned potential PET-MAD, 64 runs (164 atoms): 3,252 to 5,712 s each on 4 vCPUs (AMD EPYC, Intel Xeon).", "r²SCAN relaxation in VASP, 128 runs (164 atoms): 1,380 to 11,804 s each on 16 vCPUs (AMD EPYC, Intel Xeon).", "HSE06 single point in VASP, 4 runs (164 atoms): 1,364 to 2,276 s each on 16 vCPUs (AMD EPYC)."]}